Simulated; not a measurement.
{"material": "amorphous Sb₃₃Se₃₆Te₃₁", "nominal_atomic_percent": {"Sb": 33.0, "Se": 36.0, "Te": 31.0}, "how_its_cells_were_made": "A learned potential (a NEP) cooled 6 melts of about 100 atoms (starting temperature 1200 K) at 0.7 K/ps, under 0.3 GPa, and another, PET-MAD, annealed them. VASP, in r²SCAN+rVV10 without spin, then relaxed each glass's atoms and volume at 0 K. The melts were cooled under a load, which was chosen to bring six trial glasses near their measured densities. So fast a quench leaves more disorder than a real glass has, and the composition may really crystallise or unmix.", "cell": "Number 5 of 6. One cell's values scatter about the glass's.", "atoms_in_the_cell": {"Sb": 32, "Se": 35, "Te": 30}, "structure": {"method": "A learned potential's quench, last relaxed in r²SCAN+rVV10 by our DFT code.", "cubic_cell_side_angstrom": 14.624, "positions_angstrom": {"Sb": [[0.42, 8.85, 8.25], [1.5, 0.66, 11.64], [9.47, 13.31, 14.56], [12.03, 13.83, 3.9], [3.24, 8.46, 5.98], [13.38, 12.46, 0.13], [0.97, 4.37, 12.19], [5.27, 8.69, 9.41], [8.73, 4.09, 14.6], [5.87, 13.92, 14.09], [9.44, 4.09, 7.01], [11.55, 6.57, 4.09], [11.97, 0.48, 11.89], [5.51, 10.12, 14.45], [3.75, 11.95, 8.13], [14.07, 8.15, 12.16], [11.33, 4.78, 11.65], [10.23, 12.62, 9.29], [10.52, 10.28, 2.12], [11.45, 7.37, 8.73], [2.11, 12.25, 4.51], [0.44, 0.52, 5.69], [6.43, 2.9, 3.23], [7.06, 10.71, 3.42], [3.83, 1.38, 8.82], [5.48, 5.11, 7.04], [8.25, 14.43, 5.8], [3.43, 5.97, 3.11], [4.01, 3.19, 0.29], [11.12, 2.92, 3.56], [7.4, 4.83, 10.77], [14.38, 7.44, 1.37]], "Se": [[5.27, 9.92, 6.99], [10.8, 1.99, 6.04], [9.58, 14.05, 12.03], [13.7, 5.81, 13.38], [9.45, 4.94, 3.86], [14.31, 10.62, 10.07], [6.02, 3.35, 8.91], [7.03, 11.79, 13.06], [9.34, 6.2, 12.52], [11.68, 5.34, 7.02], [1.74, 3.85, 1.52], [11.03, 3.19, 13.7], [14.47, 9.58, 14.51], [10.06, 11.94, 6.71], [6.23, 12.73, 5.73], [13.19, 4.59, 3.64], [3.31, 10.38, 10.15], [1.47, 11.41, 6.89], [3.56, 10.23, 3.83], [14.32, 2.63, 10.72], [4.57, 1.43, 2.14], [14.0, 0.88, 3.32], [5.14, 7.24, 4.63], [13.65, 13.14, 12.18], [8.13, 0.25, 8.45], [2.05, 7.98, 11.85], [14.01, 2.57, 6.92], [3.8, 13.5, 12.46], [1.85, 14.2, 9.23], [10.72, 11.03, 14.23], [8.98, 12.4, 2.94], [12.81, 11.5, 2.98], [6.67, 1.91, 5.62], [3.53, 2.32, 11.23], [13.35, 13.28, 6.12]], "Te": [[5.05, 12.4, 1.7], [3.48, 6.51, 8.47], [3.38, 6.68, 13.68], [14.45, 8.77, 3.94], [3.08, 3.56, 5.53], [12.11, 0.06, 9.06], [1.49, 13.16, 0.97], [14.04, 6.46, 9.54], [7.63, 8.82, 1.35], [12.66, 9.07, 6.79], [11.8, 10.28, 10.44], [4.13, 14.18, 5.35], [8.55, 1.72, 1.8], [6.03, 14.07, 9.67], [6.11, 7.81, 12.33], [9.58, 3.16, 9.88], [9.01, 9.59, 7.39], [11.82, 0.18, 0.73], [8.68, 8.63, 4.81], [7.71, 6.8, 8.27], [0.55, 2.52, 14.29], [1.03, 6.47, 4.97], [6.91, 2.83, 12.85], [2.41, 11.59, 13.51], [7.38, 10.91, 9.83], [8.57, 8.86, 11.31], [1.57, 3.46, 7.88], [3.0, 8.33, 1.42], [11.5, 7.32, 1.25], [5.6, 5.42, 1.08]]}}, "density": {"method": "The volume that VASP's r²SCAN+rVV10 gave after the learned potential's quench.", "known_error": "It was about 4% under the measured density in 32 chalcogenide glasses and films.", "g_per_cm3": 5.57}, "thermal_conductivity": {"method": "Calculated by the harmonic theory of Allen and Feldman, in r²SCAN+rVV10 without spin, by our plane-wave PAW DFT code. That relaxed the cell's atoms again at its volume, to 0.003 eV/Å, and found its force constants by perturbation theory, at 300 eV and Γ. They were interpolated to 4×4×4 wavevectors. The long-ranged forces of the Born charges are left out in this cell, where the filled and empty levels at that k-point, which may be a defect's, lie within 0.5 eV, and the levels there are smeared by 0.05 eV. A mode's diffusivity sums its couplings to the others by the heat flux, and we gave that sum's delta function a Gaussian's standard deviation of 0.31 meV, which is four spacings of the lower half of the modes. The modes have Bose–Einstein statistics, and the structure is frozen at every temperature. Anharmonicity, the long free paths of sound waves, any electrons' heat and a film's interfaces are left out.", "known_error": "It usually reads low, and it failed its check on changes. For about 35 chalcogenide glasses and films at room temperature, it gave a median of about 0.75 of the measured value, and 0.6 to 1.15 for eight in ten. Most bulk selenides read about 0.7, as did Ge₂Sb₂Te₅, the best-measured film, while one laboratory's films and two Te-rich glasses mostly read high. It followed the changes among bulk Ge–Ga–Se glasses, but among like tellurides it did worse than assuming none. Other temperatures are unchecked, and many such glasses soften or crystallise below 600 K.", "at_300_k_w_per_m_k": 0.162, "along_x_y_and_z_at_300_k_w_per_m_k": [0.161, 0.153, 0.173], "by_temperature_w_per_m_k": {"100 K": 0.15, "150 K": 0.157, "200 K": 0.16, "250 K": 0.161, "300 K": 0.162, "400 K": 0.163, "500 K": 0.163, "600 K": 0.164}}, "run_times": ["r²SCAN+rVV10 relaxation, perturbation theory and Allen–Feldman sums in our DFT code (97 atoms): 1,072 s on 16 vCPUs (AMD EPYC)."]}